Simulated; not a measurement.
{"material": "amorphous SiO₂/largely crystalline HfO₂ with an oxide layer of 75% Ac and 25% Mg", "family": "dipole layers between amorphous silica and largely crystalline hafnia", "design": {"dopant": "Mg", "codopant": "Ac", "share": 75}, "added_cations_1e14_per_cm2": {"Ac": 5.44, "Mg": 1.81}, "method": "Learned potentials made this structure. NEP89 quenched the two films, and PET-MAD relaxed them, and then, with every mass set to 25 u, melted the middle of the stack at 5000 K, held it at 3200 K for 4.5 ps, cooled it to 1400 K in 9 ps and then to 100 K, and relaxed it. r²SCAN at 500 eV (PAW, Γ point, dipole correction) then relaxed it for up to 12 steps, towards 0.12 eV/Å. Atoms tagged 0 stayed where the potentials put them, and those tagged 2 moved as one body. The undoped stacks' and crystalline oxides' values were calculated beforehand in the DFT code, with the same PAW files. A threshold shift is the vacuum step of a blank, which is the same stack with a layer of HfO₂, less this stack's.", "check_against_measurements": "This method missed its check: for six elements, differences between mean shifts were 0.32 V off, where 0.25 was allowed and predicting no change gives 0.44. That supports a large change's direction, and not its size. The other quantities are unchecked. No measured shift was compared for Ac.", "limits": "There is no silicon channel, gate metal or fixed charge, and the layer was put at the interface by hand. The potentials have no explicit long-range electrostatics. PET-MAD's energies favour large dipoles more than r²SCAN's do, so it probably exaggerates differences between layers. The slab's free faces can set its gap. The melt's height is fixed by an assumed volume for each oxide, which the added thickness mostly repeats.", "note": "This is one small glass. Its step scatters from glass to glass by 0.6 to 1.2 V, depending on the layer, so only the mean of many is a prediction. A state's shares are as the DFT code divides it among the atoms, and another division would give other shares.", "zero_of_the_shifts": "The blank only adds HfO₂ to HfO₂, which should shift nothing, yet its vacuum step lies 0.26 ± 0.05 V from that of the stack with no layer, for an unknown cause. So the zero of these shifts is unsure by about that much, and those from the blank were mostly more negative than the measured ones.", "threshold_shift_of_all_cells_V": {"mean": -0.437, "standard_error": 0.076, "cells": 127, "mean_from_the_stack_with_no_layer": -0.168}, "r2SCAN": {"vacuum_step_hafnia_less_silica_eV": -0.586, "slab_gap_eV": 3.811, "highest_filled_state_shares": {"O": 0.94, "Si": 0.0, "Hf": 0.01, "Ac": 0.04, "Mg": 0.01}, "lowest_empty_state_shares": {"O": 0.64, "Si": 0.11, "Hf": 0.07, "Ac": 0.15, "Mg": 0.04}, "threshold_shift_V": -1.417, "largest_force_left_eV_per_angstrom": 0.27, "dopants": {"Ac": {"effective_coordination_number": 5.59, "oxygen_bond_angstrom": 2.509, "share_of_its_oxygens_on_Si": 0.46, "share_of_its_oxygens_on_Hf": 0.54}, "Mg": {"effective_coordination_number": 4.68, "oxygen_bond_angstrom": 2.006, "share_of_its_oxygens_on_Si": 0.6, "share_of_its_oxygens_on_Hf": 0.4}}, "Si_O_Si_bridges": 43, "oxygens_on_one_Si": 10, "O_O_bonds": 0}, "structure_from_the_learned_potentials": {"cell_angstrom": [10.5, 10.5, 30.0], "elements": "O O Si O Si Si Si O O O O Si O O O O O O O Si O Si O Si O Si Si O O Si O Si O O O O O Si O O Si O Si Si O O Si O O O O Si Si O O O Si O Si O O O O O O O O Si O Si Si O Hf O O Hf O Hf O O Hf O Hf O O O O O Hf Hf O O Hf O O O O Hf O O Hf O O O O O O O Hf Hf O O O O Hf O Hf O Hf Hf O O Hf Hf Hf O O Hf O O Hf O Hf O O O O Hf O Hf O O O O Ac O O Ac O O O O Mg Ac Ac O O Ac O Ac O Mg O", "tags": "0111000110110110100101010110110110111100010001011111101100011000100111012211111112222121122112112121121111221221212222211222112122222111221121211111111111111111111", "positions_angstrom": [[1.367, 3.552, 9.228], [0.722, 4.412, 11.539], [6.628, 5.206, 9.792], [5.424, 7.458, 12.971], [2.68, 0.043, 7.433], [1.785, 3.06, 7.731], [7.221, 2.867, 6.116], [1.564, 9.877, 15.417], [8.804, 8.676, 10.984], [1.906, 1.447, 7.664], [6.67, 10.368, 11.719], [2.566, 9.882, 14.19], [5.672, 4.278, 8.82], [9.381, 7.97, 15.918], [4.163, 9.762, 14.646], [3.459, 10.0, 8.779], [3.461, 3.139, 14.291], [0.466, 3.497, 6.806], [2.461, 7.602, 8.758], [5.104, 9.973, 16.007], [6.526, 1.433, 5.715], [1.843, 7.198, 12.557], [8.234, 2.994, 7.469], [7.882, 10.017, 10.654], [9.153, 5.465, 6.739], [4.642, 7.041, 11.646], [10.232, 2.58, 14.671], [6.089, 9.77, 6.949], [8.882, 0.775, 10.904], [6.556, 1.229, 12.783], [8.081, 5.749, 9.057], [10.447, 8.812, 10.971], [0.681, 1.821, 10.971], [5.876, 3.805, 6.329], [2.586, 0.796, 13.328], [0.828, 7.511, 11.327], [5.529, 6.22, 10.558], [1.504, 3.186, 10.809], [10.291, 7.312, 8.052], [7.688, 7.738, 7.527], [4.943, 3.433, 7.64], [8.771, 2.844, 15.199], [8.811, 6.591, 7.86], [9.366, 3.856, 6.586], [3.839, 0.305, 6.285], [3.942, 8.331, 10.901], [5.399, 0.698, 6.681], [2.891, 2.908, 11.635], [8.951, 4.839, 12.895], [6.427, 4.619, 13.772], [2.297, 8.545, 13.283], [0.052, 4.865, 12.913], [7.449, 4.14, 12.642], [5.242, 8.067, 8.739], [7.179, 4.421, 11.07], [0.802, 6.245, 13.434], [3.756, 8.474, 9.31], [8.5, 3.417, 5.197], [6.584, 8.789, 8.116], [7.511, 2.499, 12.573], [3.207, 6.311, 12.227], [1.533, 9.385, 7.136], [3.312, 3.668, 7.43], [7.314, 9.8, 9.165], [10.046, 1.554, 13.361], [0.505, 9.265, 9.529], [5.182, 1.82, 7.872], [10.193, 0.966, 11.858], [0.495, 3.946, 14.194], [3.478, 2.155, 13.004], [1.046, 8.33, 8.315], [0.232, 9.947, 12.108], [8.437, 9.34, 23.269], [4.939, 0.275, 24.796], [4.935, 6.517, 20.731], [1.42, 10.276, 19.633], [1.373, 9.008, 21.183], [4.935, 5.148, 18.607], [8.254, 1.336, 20.496], [4.845, 9.078, 21.051], [10.201, 2.39, 20.67], [10.184, 5.207, 22.987], [1.432, 4.088, 23.273], [3.187, 10.452, 22.984], [3.185, 5.199, 22.978], [10.158, 3.709, 19.203], [10.187, 10.457, 22.976], [4.926, 3.681, 21.174], [1.47, 4.912, 19.306], [6.687, 6.675, 24.369], [1.435, 0.274, 24.797], [1.52, 1.242, 21.004], [4.723, 10.029, 19.266], [1.432, 2.716, 24.747], [6.767, 3.648, 18.958], [1.496, 3.727, 21.04], [4.932, 2.717, 24.751], [8.55, 5.04, 19.246], [3.184, 2.673, 22.791], [8.393, 5.203, 17.228], [6.663, 2.654, 20.716], [8.434, 5.527, 24.803], [5.088, 6.477, 17.062], [1.535, 4.386, 17.331], [3.125, 6.221, 18.884], [3.046, 0.888, 18.953], [10.185, 7.93, 22.79], [6.686, 7.928, 22.786], [6.688, 7.609, 20.685], [10.186, 6.677, 24.375], [4.936, 5.526, 24.792], [6.731, 6.22, 19.099], [10.187, 2.681, 22.789], [1.443, 6.434, 20.858], [3.187, 6.672, 24.366], [3.186, 7.925, 22.782], [10.188, 1.424, 24.371], [6.688, 10.456, 22.979], [6.687, 1.422, 24.374], [3.288, 2.4, 20.651], [8.42, 3.814, 21.116], [8.437, 0.274, 24.797], [1.436, 9.339, 23.268], [3.186, 1.422, 24.375], [10.228, 7.596, 20.639], [6.322, 8.994, 15.545], [8.436, 7.969, 24.742], [3.186, 7.462, 20.722], [4.935, 7.967, 24.74], [8.438, 2.716, 24.744], [4.936, 4.084, 23.272], [6.687, 5.203, 22.981], [8.436, 4.091, 23.274], [2.974, 8.816, 19.191], [5.209, 1.278, 20.19], [6.684, 9.088, 19.148], [1.438, 7.967, 24.741], [4.937, 9.338, 23.268], [8.497, 6.53, 20.747], [8.617, 10.265, 19.314], [1.438, 5.526, 24.798], [8.476, 9.05, 21.086], [6.681, 2.677, 22.793], [10.354, 0.969, 19.133], [2.805, 2.428, 16.771], [4.48, 9.265, 17.321], [8.195, 0.267, 17.423], [9.629, 10.205, 15.54], [4.851, 3.948, 16.891], [2.539, 6.752, 15.841], [5.181, 1.024, 16.438], [10.324, 6.252, 18.907], [5.999, 9.186, 13.604], [7.327, 7.477, 17.072], [6.982, 2.675, 16.618], [3.301, 3.652, 19.113], [10.244, 8.969, 19.088], [4.361, 5.488, 14.832], [4.996, 1.661, 12.652], [0.303, 6.031, 16.146], [6.949, 0.45, 14.116], [3.398, 7.583, 17.384], [0.61, 1.853, 15.776]]}, "structure_after_r2SCAN": {"cell_angstrom": [10.5, 10.5, 30.0], "elements": "O O Si O Si Si Si O O O O Si O O O O O O O Si O Si O Si O Si Si O O Si O Si O O O O O Si O O Si O Si Si O O Si O O O O Si Si O O O Si O Si O O O O O O O O Si O Si Si O Hf O O Hf O Hf O O Hf O Hf O O O O O Hf Hf O O Hf O O O O Hf O O Hf O O O O O O O Hf Hf O O O O Hf O Hf O Hf Hf O O Hf Hf Hf O O Hf O O Hf O Hf O O O O Hf O Hf O O O O Ac O O Ac O O O O Mg Ac Ac O O Ac O Ac O Mg O", "tags": "0111000110110110100101010110110110111100010001011111101100011000100111012211111112222121122112112121121111221221212222211222112122222111221121211111111111111111111", "positions_angstrom": [[1.367, 3.552, 9.228], [0.652, 4.1, 11.537], [6.653, 5.173, 9.787], [5.468, 7.341, 12.886], [2.68, 0.043, 7.433], [1.785, 3.06, 7.731], [7.221, 2.867, 6.116], [1.948, 9.813, 15.463], [8.835, 8.494, 10.889], [1.906, 1.447, 7.664], [6.852, 10.163, 11.831], [2.792, 9.568, 14.136], [5.672, 4.278, 8.82], [9.55, 7.474, 15.892], [4.371, 9.389, 14.597], [3.459, 10.0, 8.779], [3.468, 2.546, 14.193], [0.466, 3.497, 6.806], [2.461, 7.602, 8.758], [5.351, 9.324, 15.954], [6.526, 1.433, 5.715], [1.851, 6.951, 12.515], [8.234, 2.994, 7.469], [7.952, 9.873, 10.638], [9.153, 5.465, 6.739], [4.644, 6.948, 11.605], [10.182, 2.298, 14.578], [6.089, 9.77, 6.949], [8.961, 0.616, 10.785], [6.526, 1.141, 12.71], [8.081, 5.749, 9.057], [10.478, 8.648, 10.936], [0.784, 1.534, 10.737], [5.876, 3.805, 6.329], [2.816, 0.294, 13.029], [0.87, 7.354, 11.264], [5.556, 6.183, 10.497], [1.494, 2.976, 10.75], [10.291, 7.312, 8.052], [7.688, 7.738, 7.527], [4.943, 3.433, 7.64], [8.68, 2.562, 14.931], [8.811, 6.591, 7.86], [9.366, 3.856, 6.586], [3.839, 0.305, 6.285], [3.937, 8.272, 10.893], [5.399, 0.698, 6.681], [2.869, 2.676, 11.562], [8.948, 4.676, 12.862], [6.414, 4.399, 13.63], [2.246, 8.245, 13.363], [0.04, 4.614, 12.911], [7.487, 3.951, 12.554], [5.242, 8.067, 8.739], [7.224, 4.327, 10.999], [0.82, 5.986, 13.346], [3.756, 8.474, 9.31], [8.5, 3.417, 5.197], [6.584, 8.789, 8.116], [7.562, 2.313, 12.383], [3.228, 6.145, 12.098], [1.533, 9.385, 7.136], [3.312, 3.668, 7.43], [7.314, 9.8, 9.165], [10.171, 1.445, 13.157], [0.505, 9.265, 9.529], [5.182, 1.82, 7.872], [10.28, 0.784, 11.717], [0.48, 3.692, 14.185], [3.521, 1.766, 12.79], [1.046, 8.33, 8.315], [0.219, 9.752, 12.102], [8.675, 8.439, 23.085], [5.177, -0.626, 24.613], [5.179, 5.691, 20.565], [1.654, 9.468, 19.492], [1.64, 8.152, 21.004], [5.144, 4.34, 18.447], [8.485, 0.512, 20.307], [5.101, 8.262, 20.804], [10.416, 1.583, 20.475], [10.422, 4.306, 22.804], [1.67, 3.187, 23.089], [3.425, 9.551, 22.801], [3.423, 4.298, 22.795], [10.372, 2.938, 19.042], [10.425, 9.556, 22.793], [5.153, 2.825, 21.013], [1.694, 4.12, 19.192], [6.924, 5.774, 24.186], [1.672, -0.627, 24.614], [1.737, 0.396, 20.87], [4.974, 9.277, 18.976], [1.67, 1.815, 24.564], [6.966, 2.939, 18.825], [1.708, 2.872, 20.888], [5.169, 1.816, 24.568], [8.745, 4.297, 19.054], [3.422, 1.772, 22.607], [8.64, 4.594, 17.089], [6.898, 1.84, 20.534], [8.672, 4.626, 24.62], [5.205, 5.638, 16.897], [1.778, 3.745, 17.196], [3.346, 5.431, 18.766], [3.258, 0.092, 18.819], [10.423, 7.029, 22.607], [6.923, 7.028, 22.603], [6.911, 6.839, 20.458], [10.424, 5.776, 24.192], [5.174, 4.625, 24.609], [6.939, 5.527, 18.86], [10.425, 1.78, 22.606], [1.688, 5.616, 20.726], [3.424, 5.771, 24.182], [3.424, 7.024, 22.598], [10.425, 0.523, 24.187], [6.925, 9.555, 22.796], [6.925, 0.521, 24.191], [3.522, 1.551, 20.471], [8.654, 2.97, 20.952], [8.675, -0.627, 24.613], [1.674, 8.438, 23.085], [3.424, 0.521, 24.192], [10.455, 6.778, 20.464], [6.702, 8.704, 15.286], [8.673, 7.068, 24.559], [3.437, 6.663, 20.522], [5.173, 7.066, 24.557], [8.676, 1.815, 24.561], [5.173, 3.183, 23.088], [6.925, 4.302, 22.797], [8.674, 3.19, 23.091], [3.229, 8.041, 18.963], [5.46, 0.465, 20.002], [6.968, 8.338, 18.909], [1.676, 7.066, 24.558], [5.175, 8.437, 23.085], [8.704, 5.716, 20.58], [8.852, 9.47, 19.106], [1.676, 4.625, 24.615], [8.707, 8.224, 20.906], [6.919, 1.776, 22.61], [10.616, 0.18, 18.951], [2.869, 1.689, 16.66], [4.876, 8.262, 17.079], [8.443, -0.332, 17.275], [9.91, 9.677, 15.425], [4.983, 3.138, 16.765], [2.647, 6.272, 15.722], [5.321, 0.161, 16.864], [10.57, 5.475, 18.797], [6.106, 9.048, 13.454], [7.372, 6.77, 16.742], [7.108, 1.891, 16.493], [3.489, 2.855, 18.987], [10.492, 8.183, 18.936], [4.309, 4.827, 14.751], [5.032, 1.52, 12.235], [0.431, 5.491, 16.197], [6.594, 0.552, 14.176], [3.588, 6.806, 17.295], [0.489, 1.493, 15.674]]}, "run_times": ["melt and quench of 2 cells with the learned potential PET-MAD, 64 runs (163 atoms): 2,132 to 4,833 s each on 4 vCPUs (AMD EPYC, Intel Xeon).", "r²SCAN relaxation, 127 runs (163 atoms): 269 to 2,180 s each on 16 vCPUs (AMD EPYC, Intel Xeon).", "HSE06 single point, 4 runs (163 atoms): 701 to 1,604 s each on 16 vCPUs (AMD EPYC, Intel Xeon)."]}